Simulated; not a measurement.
{"series": "F atoms in place of O in amorphous In–Ga–Zn oxide (In:Ga:Zn = 1:4:1)", "what_changes": "the site, named by the metals about the O that was taken out", "about": "These values are gathered from the members' own records, and the series may have further members that aren't given here. A pair of members is compared in the methods that have both. The methods disagree on it if two put it in opposite orders, each by more than any stated margin, and it's otherwise too close to tell if one is within that margin. Signs are counted likewise. A percentage is null where the mean size is within the margin. Agreement between methods doesn't show that they're right.", "quantities": [{"quantity": "the level (+1/−1) from the conduction edge, in eV", "methods_and_checks": ["Plane-wave PAW DFT in our DFT code, in periodic amorphous cells of about 72 metal atoms that a learned potential quenched and r²SCAN relaxed. r²SCAN found the structures, and the hybrids are single points there. DD-PBE0 has 1/ε∞ of exact exchange, and HISS is a double range-separated hybrid. Each site is an O that was chosen at random, apart from its cell's others. \"HSE06, relaxed\" is no single point, but has each structure converged again in HSE06. At each charge DFT relaxed starting structures about the site. Where a first round of those gave a form of the wanted sort, with an even number of electrons, a learned potential proposed more. The lowest form of that sort was taken, which needn't be the lowest in the cell. Where hops were searched, it then settled, step by step, into any lower minimum that it reaches with its charge kept, either over less than 0.2 eV or, if that minimum is no hop away, by a way no higher than its lowest hop. The film wasn't annealed about it. At +1 it's the ion F⁻ at the chosen O's site, or within 2.5 Å of it. At −1, r²SCAN searched for a form that traps two further electrons on metals, of which one lies within 4.2 Å of that site or of the ion. Where there is none, or the level (+1/−1) lies over the conduction edge, it's a shallow donor as far as this search shows, and any such trap is at most metastable. Its starts had the ion at or beside its site, so that form and level are for an ion that has had no time to diffuse away. Parting into a neutral vacancy and a distant ion is often lower, and is estimated apart, where both were calculated. That adds the vacancy's formation energy to that of the added ion that is its cell's lowest in r²SCAN, with no interaction or barrier. Charge 0 wasn't searched, since all three traps of one electron that we tested gave it to the band in a larger cell. A formation energy has the Fermi level at the same method's conduction edge, counts F from ½F₂ and O from ½O₂ at rest, and has Kumagai and Oba's correction for a charge's images. A level (q/q′) is the Fermi level at which those charges' lowest forms tie. Unless they say otherwise, levels are counted from the same method's conduction edge in the perfect cell, with its atoms at rest, so a positive one is in the band. The valence edge is that cell's highest filled level, and a level under it means that the holes would rather be in the band. Two charges' forms may lie at different places, and what is calculated from both then includes the energy of that move. A site that has no such form, as one that traps nothing, has no value. At 30 sites of ten such defects in three compositions, r²SCAN's search was repeated with up to twice the starts and other random shakes. Of their 55 forms, 51 kept their energy within 0.05 eV. The other four differed by 0.3 to 0.5 eV (20 to 35% of r²SCAN's mean gap), two each way, so a search can miss a lower form. The two that fell were among the five traps beside F or Cl, so the level (+1/−1) may well be too high, there by 0.15 eV. In cells four times as large, relaxed again in r²SCAN at the lower cutoff and with no new search, 55 formation energies moved by 0.13 eV, and 39 levels by 0.12 (root mean squares; both about 9% of that gap). Those of charged added O, of two holes and of two trapped electrons moved by up to 0.5. At the same structures, 16 r²SCAN levels differed in VASP by 0.04 eV, and 47 formation energies by 0.08 (root mean squares; 3 and 6% of that gap). From each method's conduction edge, 27 two-electron levels of added O, and of N, F or Cl in an O's place, lay on average 0.60 eV higher in r²SCAN than in the RPA with G₀W₀'s edge, and 0.42 higher in HSE06 (20 and 14% of G₀W₀'s gap). DD-PBE0's and HISS's differed from the RPA's by 2 and 4% of it (root mean squares). No energy or level of this defect in an amorphous film was compared with a measurement, so those and their trends with composition are unchecked. In crystals, the enthalpies of making ZnF₂ and GaF₃ from their metals' oxides and F₂, with O₂ given off, were compared with measured ones, at 298 K and with r²SCAN's harmonic modes. HSE06's were 2.5% off (0.05 eV for each F; a root mean square), within our bar of 0.2 eV, r²SCAN's and DD-PBE0's 3%, and HISS's 6%. In crystalline In₂O₃ and ZnO, r²SCAN's search found no form that traps further electrons. That agrees with measured films of In₂O₃ and (Mg,Zn)O, in which F is a shallow donor, though most of their F gives no carrier. HSE06's gap of amorphous InGaZnO₄ is 21% under measured ones, and DD-PBE0's and HISS's are 8 to 9% over."], "members": [{"member": "cell 1, site 158 (InGa2)", "r²SCAN": 0.82, "HSE06": 0.62, "DD-PBE0": 0.17, "HISS": 0.32}, {"member": "cell 1, site 95 (Ga3)", "note": "Its charges' forms lie 4.0 Å apart. A form of it settled lower while its hops were searched.", "r²SCAN": 0.76, "HSE06": 0.52, "DD-PBE0": 0.05, "HISS": 0.17, "HSE06, relaxed": 0.49}, {"member": "cell 2, site 112 (Ga3)", "r²SCAN": 0.61, "HSE06": 0.41, "DD-PBE0": -0.04, "HISS": 0.14, "HSE06, relaxed": 0.37}, {"member": "cell 2, site 164 (Ga3)", "note": "One of its forms is shallow in r²SCAN.", "r²SCAN": 0.6, "HSE06": 0.39, "DD-PBE0": -0.07, "HISS": 0.09, "HSE06, relaxed": 0.35}, {"member": "cell 3, site 129 (InGa3)", "r²SCAN": 0.41, "HSE06": 0.22, "DD-PBE0": -0.23, "HISS": -0.06, "HSE06, relaxed": 0.19}, {"member": "cell 3, site 134 (InGaZn)", "r²SCAN": 0.66, "HSE06": 0.43, "DD-PBE0": -0.04, "HISS": 0.09, "HSE06, relaxed": 0.4}, {"member": "cell 4, site 108 (Ga3)", "note": "Its charges' forms lie 3.1 Å apart. A form of it settled lower while its hops were searched.", "r²SCAN": 0.84, "HSE06": 0.6, "DD-PBE0": 0.12, "HISS": 0.24, "HSE06, relaxed": 0.57}, {"member": "cell 4, site 112 (Ga2Zn)", "r²SCAN": 0.76, "HSE06": 0.52, "DD-PBE0": 0.05, "HISS": 0.13, "HSE06, relaxed": 0.49}, {"member": "cell 5, site 133 (Ga3Zn)", "note": "One of its forms is shallow in r²SCAN.", "HSE06": 0.65, "DD-PBE0": 0.19, "HISS": 0.35, "HSE06, relaxed": 0.61}, {"member": "cell 5, site 85 (InGa2)", "note": "A form of it settled lower while its hops were searched.", "r²SCAN": 1.16, "HSE06": 1.02, "DD-PBE0": 0.6, "HISS": 0.84, "HSE06, relaxed": 0.98}, {"member": "cell 6, site 131 (Ga3)", "note": "Its defect led to a lower form of the cell. Its charges' forms lie 2.7 Å apart.", "r²SCAN": 0.49, "HSE06": 0.18, "DD-PBE0": -0.31, "HISS": -0.17, "HSE06, relaxed": 0.14}, {"member": "cell 6, site 145 (Ga3)", "note": "Its charges' forms lie 2.9 Å apart.", "r²SCAN": 0.58, "HSE06": 0.43, "DD-PBE0": -0.01, "HISS": 0.19, "HSE06, relaxed": 0.4}, {"member": "cell 7, site 161 (InGaZn2)", "r²SCAN": 0.55, "HSE06": 0.28, "DD-PBE0": -0.21, "HISS": -0.15}, {"member": "cell 7, site 170 (Ga2Zn)", "note": "Its charges' forms lie 3.5 Å apart. A form of it settled lower while its hops were searched.", "r²SCAN": 0.7, "HSE06": 0.52, "DD-PBE0": 0.05, "HISS": 0.23, "HSE06, relaxed": 0.49}, {"member": "cell 8, site 73 (InGa2)", "note": "A form of it settled lower while its hops were searched. One of its forms is shallow in r²SCAN.", "HSE06": 0.89, "DD-PBE0": 0.46, "HISS": 0.7, "HSE06, relaxed": 0.85}, {"member": "cell 8, site 91 (InGaZn)", "r²SCAN": 0.5, "HSE06": 0.34, "DD-PBE0": -0.08, "HISS": 0.14, "HSE06, relaxed": 0.31}]}, {"quantity": "the formation energy at charge +1, in eV", "methods_and_checks": ["Plane-wave PAW DFT in our DFT code, in periodic amorphous cells of about 72 metal atoms that a learned potential quenched and r²SCAN relaxed. r²SCAN found the structures, and the hybrids are single points there. DD-PBE0 has 1/ε∞ of exact exchange, and HISS is a double range-separated hybrid. Each site is an O that was chosen at random, apart from its cell's others. \"HSE06, relaxed\" is no single point, but has each structure converged again in HSE06. At each charge DFT relaxed starting structures about the site. Where a first round of those gave a form of the wanted sort, with an even number of electrons, a learned potential proposed more. The lowest form of that sort was taken, which needn't be the lowest in the cell. Where hops were searched, it then settled, step by step, into any lower minimum that it reaches with its charge kept, either over less than 0.2 eV or, if that minimum is no hop away, by a way no higher than its lowest hop. The film wasn't annealed about it. At +1 it's the ion F⁻ at the chosen O's site, or within 2.5 Å of it. At −1, r²SCAN searched for a form that traps two further electrons on metals, of which one lies within 4.2 Å of that site or of the ion. Where there is none, or the level (+1/−1) lies over the conduction edge, it's a shallow donor as far as this search shows, and any such trap is at most metastable. Its starts had the ion at or beside its site, so that form and level are for an ion that has had no time to diffuse away. Parting into a neutral vacancy and a distant ion is often lower, and is estimated apart, where both were calculated. That adds the vacancy's formation energy to that of the added ion that is its cell's lowest in r²SCAN, with no interaction or barrier. Charge 0 wasn't searched, since all three traps of one electron that we tested gave it to the band in a larger cell. A formation energy has the Fermi level at the same method's conduction edge, counts F from ½F₂ and O from ½O₂ at rest, and has Kumagai and Oba's correction for a charge's images. A level (q/q′) is the Fermi level at which those charges' lowest forms tie. Unless they say otherwise, levels are counted from the same method's conduction edge in the perfect cell, with its atoms at rest, so a positive one is in the band. The valence edge is that cell's highest filled level, and a level under it means that the holes would rather be in the band. Two charges' forms may lie at different places, and what is calculated from both then includes the energy of that move. A site that has no such form, as one that traps nothing, has no value. At 30 sites of ten such defects in three compositions, r²SCAN's search was repeated with up to twice the starts and other random shakes. Of their 55 forms, 51 kept their energy within 0.05 eV. The other four differed by 0.3 to 0.5 eV (20 to 35% of r²SCAN's mean gap), two each way, so a search can miss a lower form. The two that fell were among the five traps beside F or Cl, so the level (+1/−1) may well be too high, there by 0.15 eV. In cells four times as large, relaxed again in r²SCAN at the lower cutoff and with no new search, 55 formation energies moved by 0.13 eV, and 39 levels by 0.12 (root mean squares; both about 9% of that gap). Those of charged added O, of two holes and of two trapped electrons moved by up to 0.5. At the same structures, 16 r²SCAN levels differed in VASP by 0.04 eV, and 47 formation energies by 0.08 (root mean squares; 3 and 6% of that gap). From each method's conduction edge, 27 two-electron levels of added O, and of N, F or Cl in an O's place, lay on average 0.60 eV higher in r²SCAN than in the RPA with G₀W₀'s edge, and 0.42 higher in HSE06 (20 and 14% of G₀W₀'s gap). DD-PBE0's and HISS's differed from the RPA's by 2 and 4% of it (root mean squares). No energy or level of this defect in an amorphous film was compared with a measurement, so those and their trends with composition are unchecked. In crystals, the enthalpies of making ZnF₂ and GaF₃ from their metals' oxides and F₂, with O₂ given off, were compared with measured ones, at 298 K and with r²SCAN's harmonic modes. HSE06's were 2.5% off (0.05 eV for each F; a root mean square), within our bar of 0.2 eV, r²SCAN's and DD-PBE0's 3%, and HISS's 6%. In crystalline In₂O₃ and ZnO, r²SCAN's search found no form that traps further electrons. That agrees with measured films of In₂O₃ and (Mg,Zn)O, in which F is a shallow donor, though most of their F gives no carrier. HSE06's gap of amorphous InGaZnO₄ is 21% under measured ones, and DD-PBE0's and HISS's are 8 to 9% over."], "members": [{"member": "cell 1, site 158 (InGa2)", "note": "Its own metals are Ga2.", "r²SCAN": -0.53, "HSE06": -0.22, "DD-PBE0": 0.28, "HISS": 0.29, "HSE06, relaxed": -0.18}, {"member": "cell 1, site 95 (Ga3)", "note": "A form of it settled lower while its hops were searched.", "r²SCAN": -0.53, "HSE06": -0.29, "DD-PBE0": 0.17, "HISS": 0.04, "HSE06, relaxed": -0.25}, {"member": "cell 2, site 112 (Ga3)", "r²SCAN": -0.31, "HSE06": -0.06, "DD-PBE0": 0.41, "HISS": 0.35, "HSE06, relaxed": -0.02}, {"member": "cell 2, site 164 (Ga3)", "note": "Its own metals are Ga.", "r²SCAN": -0.49, "HSE06": -0.17, "DD-PBE0": 0.34, "HISS": 0.39, "HSE06, relaxed": -0.13}, {"member": "cell 3, site 129 (InGa3)", "note": "Its own metals are InGa2.", "r²SCAN": -0.38, "HSE06": -0.14, "DD-PBE0": 0.32, "HISS": 0.19, "HSE06, relaxed": -0.11}, {"member": "cell 3, site 134 (InGaZn)", "note": "Its own metals are GaZn.", "r²SCAN": -1.12, "HSE06": -0.91, "DD-PBE0": -0.46, "HISS": -0.56, "HSE06, relaxed": -0.89}, {"member": "cell 4, site 108 (Ga3)", "note": "Its own metals are Ga2Zn. A form of it settled lower while its hops were searched.", "HSE06": -0.66, "DD-PBE0": -0.18, "HISS": -0.24, "HSE06, relaxed": -0.62}, {"member": "cell 4, site 112 (Ga2Zn)", "note": "Its own metals are GaZn.", "r²SCAN": -0.39, "HSE06": -0.12, "DD-PBE0": 0.38, "HISS": 0.42, "HSE06, relaxed": -0.09}, {"member": "cell 5, site 133 (Ga3Zn)", "note": "Its own metals are Ga2.", "HSE06": -0.47, "DD-PBE0": -0.02, "HISS": -0.11, "HSE06, relaxed": -0.44}, {"member": "cell 5, site 85 (InGa2)", "note": "Its own metals are Ga2. A form of it settled lower while its hops were searched.", "r²SCAN": -1.65, "HSE06": -1.59, "DD-PBE0": -1.21, "HISS": -1.49, "HSE06, relaxed": -1.56}, {"member": "cell 6, site 131 (Ga3)", "note": "Its own metals are Ga2. Its defect led to a lower form of the cell.", "r²SCAN": -0.63, "HSE06": -0.33, "DD-PBE0": 0.14, "HISS": 0.04, "HSE06, relaxed": -0.3}, {"member": "cell 6, site 145 (Ga3)", "note": "Its own metals are Ga2.", "r²SCAN": -0.69, "HSE06": -0.43, "DD-PBE0": 0.03, "HISS": -0.08, "HSE06, relaxed": -0.4}, {"member": "cell 7, site 161 (InGaZn2)", "note": "Its own metals are InZn2.", "r²SCAN": -0.82, "HSE06": -0.55, "DD-PBE0": -0.07, "HISS": -0.17}, {"member": "cell 7, site 170 (Ga2Zn)", "note": "A form of it settled lower while its hops were searched.", "r²SCAN": -0.74, "HSE06": -0.47, "DD-PBE0": 0.01, "HISS": -0.07, "HSE06, relaxed": -0.46}, {"member": "cell 8, site 73 (InGa2)", "note": "Its own metals are InGa. A form of it settled lower while its hops were searched.", "r²SCAN": -1.21, "HSE06": -1.01, "DD-PBE0": -0.59, "HISS": -0.75, "HSE06, relaxed": -0.97}, {"member": "cell 8, site 91 (InGaZn)", "r²SCAN": -0.69, "HSE06": -0.41, "DD-PBE0": 0.07, "HISS": 0.07, "HSE06, relaxed": -0.37}]}, {"quantity": "the formation energy at charge −1, in eV", "methods_and_checks": ["Plane-wave PAW DFT in our DFT code, in periodic amorphous cells of about 72 metal atoms that a learned potential quenched and r²SCAN relaxed. r²SCAN found the structures, and the hybrids are single points there. DD-PBE0 has 1/ε∞ of exact exchange, and HISS is a double range-separated hybrid. Each site is an O that was chosen at random, apart from its cell's others. \"HSE06, relaxed\" is no single point, but has each structure converged again in HSE06. At each charge DFT relaxed starting structures about the site. Where a first round of those gave a form of the wanted sort, with an even number of electrons, a learned potential proposed more. The lowest form of that sort was taken, which needn't be the lowest in the cell. Where hops were searched, it then settled, step by step, into any lower minimum that it reaches with its charge kept, either over less than 0.2 eV or, if that minimum is no hop away, by a way no higher than its lowest hop. The film wasn't annealed about it. At +1 it's the ion F⁻ at the chosen O's site, or within 2.5 Å of it. At −1, r²SCAN searched for a form that traps two further electrons on metals, of which one lies within 4.2 Å of that site or of the ion. Where there is none, or the level (+1/−1) lies over the conduction edge, it's a shallow donor as far as this search shows, and any such trap is at most metastable. Its starts had the ion at or beside its site, so that form and level are for an ion that has had no time to diffuse away. Parting into a neutral vacancy and a distant ion is often lower, and is estimated apart, where both were calculated. That adds the vacancy's formation energy to that of the added ion that is its cell's lowest in r²SCAN, with no interaction or barrier. Charge 0 wasn't searched, since all three traps of one electron that we tested gave it to the band in a larger cell. A formation energy has the Fermi level at the same method's conduction edge, counts F from ½F₂ and O from ½O₂ at rest, and has Kumagai and Oba's correction for a charge's images. A level (q/q′) is the Fermi level at which those charges' lowest forms tie. Unless they say otherwise, levels are counted from the same method's conduction edge in the perfect cell, with its atoms at rest, so a positive one is in the band. The valence edge is that cell's highest filled level, and a level under it means that the holes would rather be in the band. Two charges' forms may lie at different places, and what is calculated from both then includes the energy of that move. A site that has no such form, as one that traps nothing, has no value. At 30 sites of ten such defects in three compositions, r²SCAN's search was repeated with up to twice the starts and other random shakes. Of their 55 forms, 51 kept their energy within 0.05 eV. The other four differed by 0.3 to 0.5 eV (20 to 35% of r²SCAN's mean gap), two each way, so a search can miss a lower form. The two that fell were among the five traps beside F or Cl, so the level (+1/−1) may well be too high, there by 0.15 eV. In cells four times as large, relaxed again in r²SCAN at the lower cutoff and with no new search, 55 formation energies moved by 0.13 eV, and 39 levels by 0.12 (root mean squares; both about 9% of that gap). Those of charged added O, of two holes and of two trapped electrons moved by up to 0.5. At the same structures, 16 r²SCAN levels differed in VASP by 0.04 eV, and 47 formation energies by 0.08 (root mean squares; 3 and 6% of that gap). From each method's conduction edge, 27 two-electron levels of added O, and of N, F or Cl in an O's place, lay on average 0.60 eV higher in r²SCAN than in the RPA with G₀W₀'s edge, and 0.42 higher in HSE06 (20 and 14% of G₀W₀'s gap). DD-PBE0's and HISS's differed from the RPA's by 2 and 4% of it (root mean squares). No energy or level of this defect in an amorphous film was compared with a measurement, so those and their trends with composition are unchecked. In crystals, the enthalpies of making ZnF₂ and GaF₃ from their metals' oxides and F₂, with O₂ given off, were compared with measured ones, at 298 K and with r²SCAN's harmonic modes. HSE06's were 2.5% off (0.05 eV for each F; a root mean square), within our bar of 0.2 eV, r²SCAN's and DD-PBE0's 3%, and HISS's 6%. In crystalline In₂O₃ and ZnO, r²SCAN's search found no form that traps further electrons. That agrees with measured films of In₂O₃ and (Mg,Zn)O, in which F is a shallow donor, though most of their F gives no carrier. HSE06's gap of amorphous InGaZnO₄ is 21% under measured ones, and DD-PBE0's and HISS's are 8 to 9% over."], "members": [{"member": "cell 1, site 158 (InGa2)", "note": "Its own metals are InGa.", "r²SCAN": 1.12, "HSE06": 1.02, "DD-PBE0": 0.62}, {"member": "cell 1, site 95 (Ga3)", "note": "Its own metals are InZn.", "r²SCAN": 1.0, "HSE06": 0.75, "DD-PBE0": 0.27, "HISS": 0.38, "HSE06, relaxed": 0.72}, {"member": "cell 2, site 112 (Ga3)", "note": "Its own metals are Ga2.", "r²SCAN": 0.92, "HSE06": 0.76, "DD-PBE0": 0.33, "HISS": 0.62, "HSE06, relaxed": 0.73}, {"member": "cell 2, site 164 (Ga3)", "note": "One of its forms is shallow in r²SCAN.", "HSE06": 0.62, "DD-PBE0": 0.21, "HISS": 0.56, "HSE06, relaxed": 0.57}, {"member": "cell 3, site 129 (InGa3)", "note": "Its own metals are InGa2.", "r²SCAN": 0.44, "HSE06": 0.29, "DD-PBE0": -0.14, "HISS": 0.07, "HSE06, relaxed": 0.28}, {"member": "cell 3, site 134 (InGaZn)", "note": "Its own metals are InZn.", "r²SCAN": 0.19, "HSE06": -0.05, "DD-PBE0": -0.55, "HISS": -0.38, "HSE06, relaxed": -0.09}, {"member": "cell 4, site 108 (Ga3)", "note": "Its own metals are GaZn. ", "r²SCAN": 0.74, "HSE06": 0.54, "DD-PBE0": 0.06, "HISS": 0.24, "HSE06, relaxed": 0.51}, {"member": "cell 4, site 112 (Ga2Zn)", "note": "Its own metals are GaZn.", "r²SCAN": 1.14, "HSE06": 0.92, "DD-PBE0": 0.47, "HISS": 0.67, "HSE06, relaxed": 0.89}, {"member": "cell 5, site 133 (Ga3Zn)", "note": "Its own metals are Ga2. One of its forms is shallow in r²SCAN.", "HSE06": 0.82, "DD-PBE0": 0.37, "HISS": 0.59, "HSE06, relaxed": 0.77}, {"member": "cell 5, site 85 (InGa2)", "note": "Its own metals are InGa.", "r²SCAN": 0.67, "HSE06": 0.45, "DD-PBE0": -0.02, "HISS": 0.19, "HSE06, relaxed": 0.41}, {"member": "cell 6, site 131 (Ga3)", "note": "Its own metals are Ga2Zn. Its defect led to a lower form of the cell.", "r²SCAN": 0.35, "HSE06": 0.03, "DD-PBE0": -0.47, "HISS": -0.3, "HSE06, relaxed": -0.01}, {"member": "cell 6, site 145 (Ga3)", "note": "Its own metals are InGa.", "r²SCAN": 0.46, "HSE06": 0.42, "DD-PBE0": 0.0, "HISS": 0.3, "HSE06, relaxed": 0.39}, {"member": "cell 7, site 161 (InGaZn2)", "note": "Its own metals are InZn2.", "r²SCAN": 0.29, "HSE06": 0.01, "DD-PBE0": -0.5, "HISS": -0.47, "HSE06, relaxed": -0.03}, {"member": "cell 7, site 170 (Ga2Zn)", "note": "Its own metals are GaZn2.", "r²SCAN": 0.66, "HSE06": 0.56, "DD-PBE0": 0.12, "HISS": 0.39, "HSE06, relaxed": 0.53}, {"member": "cell 8, site 73 (InGa2)", "note": "Its own metals are Ga2. One of its forms is shallow in r²SCAN.", "HSE06": 0.76, "DD-PBE0": 0.34, "HISS": 0.65, "HSE06, relaxed": 0.73}, {"member": "cell 8, site 91 (InGaZn)", "r²SCAN": 0.3, "HSE06": 0.28, "DD-PBE0": -0.09, "HISS": 0.36, "HSE06, relaxed": 0.25}]}, {"quantity": "the Fermi level at which the ion at charge +1 would take two electrons and part into a neutral vacancy and a distant ion, from the conduction edge, in eV", "methods_and_checks": ["Plane-wave PAW DFT in our DFT code, in periodic amorphous cells of about 72 metal atoms that a learned potential quenched and r²SCAN relaxed. r²SCAN found the structures, and the hybrids are single points there. DD-PBE0 has 1/ε∞ of exact exchange, and HISS is a double range-separated hybrid. Each site is an O that was chosen at random, apart from its cell's others. \"HSE06, relaxed\" is no single point, but has each structure converged again in HSE06. At each charge DFT relaxed starting structures about the site. Where a first round of those gave a form of the wanted sort, with an even number of electrons, a learned potential proposed more. The lowest form of that sort was taken, which needn't be the lowest in the cell. Where hops were searched, it then settled, step by step, into any lower minimum that it reaches with its charge kept, either over less than 0.2 eV or, if that minimum is no hop away, by a way no higher than its lowest hop. The film wasn't annealed about it. At +1 it's the ion F⁻ at the chosen O's site, or within 2.5 Å of it. At −1, r²SCAN searched for a form that traps two further electrons on metals, of which one lies within 4.2 Å of that site or of the ion. Where there is none, or the level (+1/−1) lies over the conduction edge, it's a shallow donor as far as this search shows, and any such trap is at most metastable. Its starts had the ion at or beside its site, so that form and level are for an ion that has had no time to diffuse away. Parting into a neutral vacancy and a distant ion is often lower, and is estimated apart, where both were calculated. That adds the vacancy's formation energy to that of the added ion that is its cell's lowest in r²SCAN, with no interaction or barrier. Charge 0 wasn't searched, since all three traps of one electron that we tested gave it to the band in a larger cell. A formation energy has the Fermi level at the same method's conduction edge, counts F from ½F₂ and O from ½O₂ at rest, and has Kumagai and Oba's correction for a charge's images. A level (q/q′) is the Fermi level at which those charges' lowest forms tie. Unless they say otherwise, levels are counted from the same method's conduction edge in the perfect cell, with its atoms at rest, so a positive one is in the band. The valence edge is that cell's highest filled level, and a level under it means that the holes would rather be in the band. Two charges' forms may lie at different places, and what is calculated from both then includes the energy of that move. A site that has no such form, as one that traps nothing, has no value. At 30 sites of ten such defects in three compositions, r²SCAN's search was repeated with up to twice the starts and other random shakes. Of their 55 forms, 51 kept their energy within 0.05 eV. The other four differed by 0.3 to 0.5 eV (20 to 35% of r²SCAN's mean gap), two each way, so a search can miss a lower form. The two that fell were among the five traps beside F or Cl, so the level (+1/−1) may well be too high, there by 0.15 eV. In cells four times as large, relaxed again in r²SCAN at the lower cutoff and with no new search, 55 formation energies moved by 0.13 eV, and 39 levels by 0.12 (root mean squares; both about 9% of that gap). Those of charged added O, of two holes and of two trapped electrons moved by up to 0.5. At the same structures, 16 r²SCAN levels differed in VASP by 0.04 eV, and 47 formation energies by 0.08 (root mean squares; 3 and 6% of that gap). From each method's conduction edge, 27 two-electron levels of added O, and of N, F or Cl in an O's place, lay on average 0.60 eV higher in r²SCAN than in the RPA with G₀W₀'s edge, and 0.42 higher in HSE06 (20 and 14% of G₀W₀'s gap). DD-PBE0's and HISS's differed from the RPA's by 2 and 4% of it (root mean squares). No energy or level of this defect in an amorphous film was compared with a measurement, so those and their trends with composition are unchecked. In crystals, the enthalpies of making ZnF₂ and GaF₃ from their metals' oxides and F₂, with O₂ given off, were compared with measured ones, at 298 K and with r²SCAN's harmonic modes. HSE06's were 2.5% off (0.05 eV for each F; a root mean square), within our bar of 0.2 eV, r²SCAN's and DD-PBE0's 3%, and HISS's 6%. In crystalline In₂O₃ and ZnO, r²SCAN's search found no form that traps further electrons. That agrees with measured films of In₂O₃ and (Mg,Zn)O, in which F is a shallow donor, though most of their F gives no carrier. HSE06's gap of amorphous InGaZnO₄ is 21% under measured ones, and DD-PBE0's and HISS's are 8 to 9% over."], "members": [{"member": "cell 1, site 158 (InGa2)", "r²SCAN": 0.38, "HSE06": 0.15, "DD-PBE0": -0.33, "HISS": -0.24, "HSE06, relaxed": 0.11}, {"member": "cell 1, site 95 (Ga3)", "note": "A form of it settled lower while its hops were searched.", "r²SCAN": 0.41, "HSE06": 0.2, "DD-PBE0": -0.25, "HISS": -0.12, "HSE06, relaxed": 0.16}, {"member": "cell 2, site 112 (Ga3)", "r²SCAN": 0.62, "HSE06": 0.41, "DD-PBE0": -0.05, "HISS": 0.11, "HSE06, relaxed": 0.38}, {"member": "cell 2, site 164 (Ga3)", "r²SCAN": 0.52, "HSE06": 0.27, "DD-PBE0": -0.22, "HISS": -0.18, "HSE06, relaxed": 0.24}, {"member": "cell 3, site 129 (InGa3)", "r²SCAN": 0.36, "HSE06": 0.13, "DD-PBE0": -0.32, "HISS": -0.14, "HSE06, relaxed": 0.11}, {"member": "cell 3, site 134 (InGaZn)", "note": "The bare vacancy is shallow in r²SCAN.", "r²SCAN": 0.56, "HSE06": 0.4, "DD-PBE0": -0.03, "HISS": 0.2, "HSE06, relaxed": 0.36}, {"member": "cell 4, site 112 (Ga2Zn)", "r²SCAN": 0.49, "HSE06": 0.25, "DD-PBE0": -0.24, "HISS": -0.18, "HSE06, relaxed": 0.22}, {"member": "cell 5, site 133 (Ga3Zn)", "r²SCAN": 0.66, "HSE06": 0.46, "DD-PBE0": 0.02, "HISS": 0.19, "HSE06, relaxed": 0.43}, {"member": "cell 5, site 85 (InGa2)", "note": "A form of it settled lower while its hops were searched.", "r²SCAN": 1.11, "HSE06": 0.96, "DD-PBE0": 0.53, "HISS": 0.74, "HSE06, relaxed": 0.93}, {"member": "cell 6, site 145 (Ga3)", "r²SCAN": 0.08, "HSE06": -0.14, "DD-PBE0": -0.6, "HISS": -0.46, "HSE06, relaxed": -0.18}, {"member": "cell 7, site 161 (InGaZn2)", "r²SCAN": 0.52, "HSE06": 0.29, "DD-PBE0": -0.17, "HISS": 0.01}, {"member": "cell 7, site 170 (Ga2Zn)", "note": "A form of it settled lower while its hops were searched.", "r²SCAN": 0.43, "HSE06": 0.24, "DD-PBE0": -0.23, "HISS": -0.06, "HSE06, relaxed": 0.22}, {"member": "cell 8, site 73 (InGa2)", "note": "A form of it settled lower while its hops were searched.", "r²SCAN": 0.8, "HSE06": 0.61, "DD-PBE0": 0.16, "HISS": 0.32, "HSE06, relaxed": 0.59}, {"member": "cell 8, site 91 (InGaZn)", "r²SCAN": 0.23, "HSE06": 0.0, "DD-PBE0": -0.48, "HISS": -0.41, "HSE06, relaxed": -0.02}], "agreement": {"margin": 0.05, "all methods": {"on_each_member's_sign": {"agree": 2, "disagree": 9, "too_close_to_tell": 3}, "on_each_pair's_order": {"agree": 70, "disagree": 5, "too_close_to_tell": 16}}, "HSE06 against r²SCAN": {"on_each_member's_sign": {"agree": 12, "disagree": 1, "too_close_to_tell": 1}, "on_each_pair's_order": {"agree": 75, "disagree": 0, "too_close_to_tell": 16}, "mean_difference": -0.21, "mean_absolute_difference_as_percent_of_the_mean_size": 41.0, "mean_absolute_difference_in_changes_between_members_as_percent_of_their_mean_size": 12.1}, "DD-PBE0 against r²SCAN": {"on_each_member's_sign": {"agree": 2, "disagree": 9, "too_close_to_tell": 3}, "on_each_pair's_order": {"agree": 74, "disagree": 0, "too_close_to_tell": 17}, "mean_difference": -0.67, "mean_absolute_difference_as_percent_of_the_mean_size": 130.8, "mean_absolute_difference_in_changes_between_members_as_percent_of_their_mean_size": 19.8}, "HISS against r²SCAN": {"on_each_member's_sign": {"agree": 5, "disagree": 8, "too_close_to_tell": 1}, "on_each_pair's_order": {"agree": 71, "disagree": 5, "too_close_to_tell": 15}, "mean_difference": -0.528, "mean_absolute_difference_as_percent_of_the_mean_size": 103.1, "mean_absolute_difference_in_changes_between_members_as_percent_of_their_mean_size": 42.1}, "HSE06, relaxed against r²SCAN": {"on_each_member's_sign": {"agree": 11, "disagree": 1, "too_close_to_tell": 1}, "on_each_pair's_order": {"agree": 67, "disagree": 0, "too_close_to_tell": 11}, "mean_difference": -0.238, "mean_absolute_difference_as_percent_of_the_mean_size": 46.6, "mean_absolute_difference_in_changes_between_members_as_percent_of_their_mean_size": 12.3}}}, {"quantity": "the energy of filling the same site's vacancy from ½F₂, from charge 0 to +1, with electrons at the conduction edge, in eV", "methods_and_checks": ["Plane-wave PAW DFT in our DFT code, in periodic amorphous cells of about 72 metal atoms that a learned potential quenched and r²SCAN relaxed. r²SCAN found the structures, and the hybrids are single points there. DD-PBE0 has 1/ε∞ of exact exchange, and HISS is a double range-separated hybrid. Each site is an O that was chosen at random, apart from its cell's others. \"HSE06, relaxed\" is no single point, but has each structure converged again in HSE06. At each charge DFT relaxed starting structures about the site. Where a first round of those gave a form of the wanted sort, with an even number of electrons, a learned potential proposed more. The lowest form of that sort was taken, which needn't be the lowest in the cell. Where hops were searched, it then settled, step by step, into any lower minimum that it reaches with its charge kept, either over less than 0.2 eV or, if that minimum is no hop away, by a way no higher than its lowest hop. The film wasn't annealed about it. At +1 it's the ion F⁻ at the chosen O's site, or within 2.5 Å of it. At −1, r²SCAN searched for a form that traps two further electrons on metals, of which one lies within 4.2 Å of that site or of the ion. Where there is none, or the level (+1/−1) lies over the conduction edge, it's a shallow donor as far as this search shows, and any such trap is at most metastable. Its starts had the ion at or beside its site, so that form and level are for an ion that has had no time to diffuse away. Parting into a neutral vacancy and a distant ion is often lower, and is estimated apart, where both were calculated. That adds the vacancy's formation energy to that of the added ion that is its cell's lowest in r²SCAN, with no interaction or barrier. Charge 0 wasn't searched, since all three traps of one electron that we tested gave it to the band in a larger cell. A formation energy has the Fermi level at the same method's conduction edge, counts F from ½F₂ and O from ½O₂ at rest, and has Kumagai and Oba's correction for a charge's images. A level (q/q′) is the Fermi level at which those charges' lowest forms tie. Unless they say otherwise, levels are counted from the same method's conduction edge in the perfect cell, with its atoms at rest, so a positive one is in the band. The valence edge is that cell's highest filled level, and a level under it means that the holes would rather be in the band. Two charges' forms may lie at different places, and what is calculated from both then includes the energy of that move. A site that has no such form, as one that traps nothing, has no value. At 30 sites of ten such defects in three compositions, r²SCAN's search was repeated with up to twice the starts and other random shakes. Of their 55 forms, 51 kept their energy within 0.05 eV. The other four differed by 0.3 to 0.5 eV (20 to 35% of r²SCAN's mean gap), two each way, so a search can miss a lower form. The two that fell were among the five traps beside F or Cl, so the level (+1/−1) may well be too high, there by 0.15 eV. In cells four times as large, relaxed again in r²SCAN at the lower cutoff and with no new search, 55 formation energies moved by 0.13 eV, and 39 levels by 0.12 (root mean squares; both about 9% of that gap). Those of charged added O, of two holes and of two trapped electrons moved by up to 0.5. At the same structures, 16 r²SCAN levels differed in VASP by 0.04 eV, and 47 formation energies by 0.08 (root mean squares; 3 and 6% of that gap). From each method's conduction edge, 27 two-electron levels of added O, and of N, F or Cl in an O's place, lay on average 0.60 eV higher in r²SCAN than in the RPA with G₀W₀'s edge, and 0.42 higher in HSE06 (20 and 14% of G₀W₀'s gap). DD-PBE0's and HISS's differed from the RPA's by 2 and 4% of it (root mean squares). No energy or level of this defect in an amorphous film was compared with a measurement, so those and their trends with composition are unchecked. In crystals, the enthalpies of making ZnF₂ and GaF₃ from their metals' oxides and F₂, with O₂ given off, were compared with measured ones, at 298 K and with r²SCAN's harmonic modes. HSE06's were 2.5% off (0.05 eV for each F; a root mean square), within our bar of 0.2 eV, r²SCAN's and DD-PBE0's 3%, and HISS's 6%. In crystalline In₂O₃ and ZnO, r²SCAN's search found no form that traps further electrons. That agrees with measured films of In₂O₃ and (Mg,Zn)O, in which F is a shallow donor, though most of their F gives no carrier. HSE06's gap of amorphous InGaZnO₄ is 21% under measured ones, and DD-PBE0's and HISS's are 8 to 9% over."], "members": [{"member": "cell 1, site 158 (InGa2)", "r²SCAN": -4.67, "HSE06": -4.24, "DD-PBE0": -3.84, "HISS": -4.2, "HSE06, relaxed": -4.19}, {"member": "cell 1, site 95 (Ga3)", "r²SCAN": -4.73, "HSE06": -4.34, "DD-PBE0": -4.0, "HISS": -4.44, "HSE06, relaxed": -4.3}, {"member": "cell 2, site 112 (Ga3)", "r²SCAN": -4.72, "HSE06": -4.3, "DD-PBE0": -3.95, "HISS": -4.41, "HSE06, relaxed": -4.26}, {"member": "cell 2, site 164 (Ga3)", "r²SCAN": -4.51, "HSE06": -4.03, "DD-PBE0": -3.6, "HISS": -3.83, "HSE06, relaxed": -3.99}, {"member": "cell 3, site 129 (InGa3)", "r²SCAN": -4.57, "HSE06": -4.1, "DD-PBE0": -3.73, "HISS": -4.18, "HSE06, relaxed": -4.07}, {"member": "cell 3, site 134 (InGaZn)", "note": "The bare vacancy is shallow in r²SCAN.", "r²SCAN": -4.97, "HSE06": -4.64, "DD-PBE0": -4.32, "HISS": -4.87, "HSE06, relaxed": -4.58}, {"member": "cell 4, site 112 (Ga2Zn)", "r²SCAN": -4.22, "HSE06": -3.79, "DD-PBE0": -3.37, "HISS": -3.65, "HSE06, relaxed": -3.75}, {"member": "cell 5, site 133 (Ga3Zn)", "r²SCAN": -4.65, "HSE06": -4.25, "DD-PBE0": -3.9, "HISS": -4.35, "HSE06, relaxed": -4.21}, {"member": "cell 5, site 85 (InGa2)", "r²SCAN": -5.55, "HSE06": -5.24, "DD-PBE0": -4.92, "HISS": -5.47, "HSE06, relaxed": -5.2}, {"member": "cell 6, site 145 (Ga3)", "r²SCAN": -4.0, "HSE06": -3.54, "DD-PBE0": -3.16, "HISS": -3.51, "HSE06, relaxed": -3.48}, {"member": "cell 7, site 161 (InGaZn2)", "r²SCAN": -4.82, "HSE06": -4.37, "DD-PBE0": -4.01, "HISS": -4.49}, {"member": "cell 8, site 73 (InGa2)", "r²SCAN": -5.33, "HSE06": -4.95, "DD-PBE0": -4.63, "HISS": -5.17, "HSE06, relaxed": -4.91}, {"member": "cell 8, site 91 (InGaZn)", "r²SCAN": -4.19, "HSE06": -3.72, "DD-PBE0": -3.34, "HISS": -3.7, "HSE06, relaxed": -3.69}], "agreement": {"margin": 0.05, "all methods": {"on_each_member's_sign": {"agree": 13, "disagree": 0}, "on_each_pair's_order": {"agree": 71, "disagree": 0, "too_close_to_tell": 7}}, "HSE06 against r²SCAN": {"on_each_member's_sign": {"agree": 13, "disagree": 0}, "on_each_pair's_order": {"agree": 72, "disagree": 0, "too_close_to_tell": 6}, "mean_difference": 0.417, "mean_absolute_difference_as_percent_of_the_mean_size": 8.9, "mean_absolute_difference_in_changes_between_members_as_percent_of_their_mean_size": 12.4}, "DD-PBE0 against r²SCAN": {"on_each_member's_sign": {"agree": 13, "disagree": 0}, "on_each_pair's_order": {"agree": 72, "disagree": 0, "too_close_to_tell": 6}, "mean_difference": 0.782, "mean_absolute_difference_as_percent_of_the_mean_size": 16.7, "mean_absolute_difference_in_changes_between_members_as_percent_of_their_mean_size": 19.9}, "HISS against r²SCAN": {"on_each_member's_sign": {"agree": 13, "disagree": 0}, "on_each_pair's_order": {"agree": 72, "disagree": 0, "too_close_to_tell": 6}, "mean_difference": 0.358, "mean_absolute_difference_as_percent_of_the_mean_size": 7.6, "mean_absolute_difference_in_changes_between_members_as_percent_of_their_mean_size": 42.9}, "HSE06, relaxed against r²SCAN": {"on_each_member's_sign": {"agree": 12, "disagree": 0}, "on_each_pair's_order": {"agree": 61, "disagree": 0, "too_close_to_tell": 5}, "mean_difference": 0.457, "mean_absolute_difference_as_percent_of_the_mean_size": 9.8, "mean_absolute_difference_in_changes_between_members_as_percent_of_their_mean_size": 12.0}}}, {"quantity": "the energy of filling the same site's vacancy from ½F₂, from charge +2 to +1, with electrons at the conduction edge, in eV", "methods_and_checks": ["Plane-wave PAW DFT in our DFT code, in periodic amorphous cells of about 72 metal atoms that a learned potential quenched and r²SCAN relaxed. r²SCAN found the structures, and the hybrids are single points there. DD-PBE0 has 1/ε∞ of exact exchange, and HISS is a double range-separated hybrid. Each site is an O that was chosen at random, apart from its cell's others. \"HSE06, relaxed\" is no single point, but has each structure converged again in HSE06. At each charge DFT relaxed starting structures about the site. Where a first round of those gave a form of the wanted sort, with an even number of electrons, a learned potential proposed more. The lowest form of that sort was taken, which needn't be the lowest in the cell. Where hops were searched, it then settled, step by step, into any lower minimum that it reaches with its charge kept, either over less than 0.2 eV or, if that minimum is no hop away, by a way no higher than its lowest hop. The film wasn't annealed about it. At +1 it's the ion F⁻ at the chosen O's site, or within 2.5 Å of it. At −1, r²SCAN searched for a form that traps two further electrons on metals, of which one lies within 4.2 Å of that site or of the ion. Where there is none, or the level (+1/−1) lies over the conduction edge, it's a shallow donor as far as this search shows, and any such trap is at most metastable. Its starts had the ion at or beside its site, so that form and level are for an ion that has had no time to diffuse away. Parting into a neutral vacancy and a distant ion is often lower, and is estimated apart, where both were calculated. That adds the vacancy's formation energy to that of the added ion that is its cell's lowest in r²SCAN, with no interaction or barrier. Charge 0 wasn't searched, since all three traps of one electron that we tested gave it to the band in a larger cell. A formation energy has the Fermi level at the same method's conduction edge, counts F from ½F₂ and O from ½O₂ at rest, and has Kumagai and Oba's correction for a charge's images. A level (q/q′) is the Fermi level at which those charges' lowest forms tie. Unless they say otherwise, levels are counted from the same method's conduction edge in the perfect cell, with its atoms at rest, so a positive one is in the band. The valence edge is that cell's highest filled level, and a level under it means that the holes would rather be in the band. Two charges' forms may lie at different places, and what is calculated from both then includes the energy of that move. A site that has no such form, as one that traps nothing, has no value. At 30 sites of ten such defects in three compositions, r²SCAN's search was repeated with up to twice the starts and other random shakes. Of their 55 forms, 51 kept their energy within 0.05 eV. The other four differed by 0.3 to 0.5 eV (20 to 35% of r²SCAN's mean gap), two each way, so a search can miss a lower form. The two that fell were among the five traps beside F or Cl, so the level (+1/−1) may well be too high, there by 0.15 eV. In cells four times as large, relaxed again in r²SCAN at the lower cutoff and with no new search, 55 formation energies moved by 0.13 eV, and 39 levels by 0.12 (root mean squares; both about 9% of that gap). Those of charged added O, of two holes and of two trapped electrons moved by up to 0.5. At the same structures, 16 r²SCAN levels differed in VASP by 0.04 eV, and 47 formation energies by 0.08 (root mean squares; 3 and 6% of that gap). From each method's conduction edge, 27 two-electron levels of added O, and of N, F or Cl in an O's place, lay on average 0.60 eV higher in r²SCAN than in the RPA with G₀W₀'s edge, and 0.42 higher in HSE06 (20 and 14% of G₀W₀'s gap). DD-PBE0's and HISS's differed from the RPA's by 2 and 4% of it (root mean squares). No energy or level of this defect in an amorphous film was compared with a measurement, so those and their trends with composition are unchecked. In crystals, the enthalpies of making ZnF₂ and GaF₃ from their metals' oxides and F₂, with O₂ given off, were compared with measured ones, at 298 K and with r²SCAN's harmonic modes. HSE06's were 2.5% off (0.05 eV for each F; a root mean square), within our bar of 0.2 eV, r²SCAN's and DD-PBE0's 3%, and HISS's 6%. In crystalline In₂O₃ and ZnO, r²SCAN's search found no form that traps further electrons. That agrees with measured films of In₂O₃ and (Mg,Zn)O, in which F is a shallow donor, though most of their F gives no carrier. HSE06's gap of amorphous InGaZnO₄ is 21% under measured ones, and DD-PBE0's and HISS's are 8 to 9% over."], "members": [{"member": "cell 1, site 158 (InGa2)", "r²SCAN": -5.03, "HSE06": -5.09, "DD-PBE0": -5.64, "HISS": -5.81, "HSE06, relaxed": -5.12}, {"member": "cell 1, site 95 (Ga3)", "r²SCAN": -5.26, "HSE06": -5.3, "DD-PBE0": -5.86, "HISS": -6.1, "HSE06, relaxed": -5.35}, {"member": "cell 2, site 112 (Ga3)", "r²SCAN": -4.99, "HSE06": -4.99, "DD-PBE0": -5.55, "HISS": -5.73, "HSE06, relaxed": -5.02}, {"member": "cell 2, site 164 (Ga3)", "r²SCAN": -4.42, "HSE06": -4.34, "DD-PBE0": -4.87, "HISS": -4.91, "HSE06, relaxed": -4.35}, {"member": "cell 3, site 129 (InGa3)", "r²SCAN": -4.77, "HSE06": -4.72, "DD-PBE0": -5.29, "HISS": -5.51, "HSE06, relaxed": -4.74}, {"member": "cell 3, site 134 (InGaZn)", "r²SCAN": -4.34, "HSE06": -4.39, "DD-PBE0": -4.96, "HISS": -5.12, "HSE06, relaxed": -4.41}, {"member": "cell 4, site 112 (Ga2Zn)", "r²SCAN": -4.48, "HSE06": -4.37, "DD-PBE0": -4.83, "HISS": -4.67, "HSE06, relaxed": -4.39}, {"member": "cell 5, site 133 (Ga3Zn)", "r²SCAN": -4.44, "HSE06": -4.43, "DD-PBE0": -5.01, "HISS": -5.24, "HSE06, relaxed": -4.43}, {"member": "cell 5, site 85 (InGa2)", "r²SCAN": -4.71, "HSE06": -4.69, "DD-PBE0": -5.22, "HISS": -5.28, "HSE06, relaxed": -4.71}, {"member": "cell 6, site 145 (Ga3)", "r²SCAN": -5.51, "HSE06": -5.8, "DD-PBE0": -6.47, "HISS": -6.82, "HSE06, relaxed": -5.84}, {"member": "cell 7, site 161 (InGaZn2)", "r²SCAN": -4.67, "HSE06": -4.72, "DD-PBE0": -5.33, "HISS": -5.61}, {"member": "cell 8, site 73 (InGa2)", "r²SCAN": -4.24, "HSE06": -4.22, "DD-PBE0": -4.75, "HISS": -4.85, "HSE06, relaxed": -4.24}, {"member": "cell 8, site 91 (InGaZn)", "r²SCAN": -5.42, "HSE06": -5.43, "DD-PBE0": -5.98, "HISS": -6.14, "HSE06, relaxed": -5.46}], "agreement": {"margin": 0.05, "all methods": {"on_each_member's_sign": {"agree": 13, "disagree": 0}, "on_each_pair's_order": {"agree": 65, "disagree": 5, "too_close_to_tell": 8}}, "HSE06 against r²SCAN": {"on_each_member's_sign": {"agree": 13, "disagree": 0}, "on_each_pair's_order": {"agree": 68, "disagree": 0, "too_close_to_tell": 10}, "mean_difference": -0.0162, "mean_absolute_difference_as_percent_of_the_mean_size": 1.3, "mean_absolute_difference_in_changes_between_members_as_percent_of_their_mean_size": 20.0}, "DD-PBE0 against r²SCAN": {"on_each_member's_sign": {"agree": 13, "disagree": 0}, "on_each_pair's_order": {"agree": 69, "disagree": 2, "too_close_to_tell": 7}, "mean_difference": -0.575, "mean_absolute_difference_as_percent_of_the_mean_size": 12.0, "mean_absolute_difference_in_changes_between_members_as_percent_of_their_mean_size": 29.2}, "HISS against r²SCAN": {"on_each_member's_sign": {"agree": 13, "disagree": 0}, "on_each_pair's_order": {"agree": 67, "disagree": 5, "too_close_to_tell": 6}, "mean_difference": -0.732, "mean_absolute_difference_as_percent_of_the_mean_size": 15.3, "mean_absolute_difference_in_changes_between_members_as_percent_of_their_mean_size": 55.9}, "HSE06, relaxed against r²SCAN": {"on_each_member's_sign": {"agree": 12, "disagree": 0}, "on_each_pair's_order": {"agree": 58, "disagree": 1, "too_close_to_tell": 7}, "mean_difference": -0.0375, "mean_absolute_difference_as_percent_of_the_mean_size": 1.5, "mean_absolute_difference_in_changes_between_members_as_percent_of_their_mean_size": 21.8}}}, {"quantity": "the barrier of the lowest hop found at charge +1 (F moves to another place), in eV", "methods_and_checks": ["Plane-wave PAW DFT in our DFT code, in periodic amorphous cells of about 72 metal atoms that a learned potential quenched and r²SCAN relaxed. r²SCAN found the structures, and the hybrids are single points there. DD-PBE0 has 1/ε∞ of exact exchange, and HISS is a double range-separated hybrid. Each site is an O that was chosen at random, apart from its cell's others. \"HSE06, relaxed\" is no single point, but has each structure converged again in HSE06. At each charge DFT relaxed starting structures about the site. Where a first round of those gave a form of the wanted sort, with an even number of electrons, a learned potential proposed more. The lowest form of that sort was taken, which needn't be the lowest in the cell. Where hops were searched, it then settled, step by step, into any lower minimum that it reaches with its charge kept, either over less than 0.2 eV or, if that minimum is no hop away, by a way no higher than its lowest hop. The film wasn't annealed about it. At +1 it's the ion F⁻ at the chosen O's site, or within 2.5 Å of it. At −1, r²SCAN searched for a form that traps two further electrons on metals, of which one lies within 4.2 Å of that site or of the ion. Where there is none, or the level (+1/−1) lies over the conduction edge, it's a shallow donor as far as this search shows, and any such trap is at most metastable. Its starts had the ion at or beside its site, so that form and level are for an ion that has had no time to diffuse away. Parting into a neutral vacancy and a distant ion is often lower, and is estimated apart, where both were calculated. That adds the vacancy's formation energy to that of the added ion that is its cell's lowest in r²SCAN, with no interaction or barrier. Charge 0 wasn't searched, since all three traps of one electron that we tested gave it to the band in a larger cell. A hop moves the defect by over 1.5 Å, or changes which anions are bonded to each other. It keeps its charge all the way, and in r²SCAN has a barrier back of at least 0.15 eV. Ways on which the charge leaves for a band weren't aimed at, and don't count. A move of under 2.5 Å counts only if the ion both loses a metal and gains one. Changing places with an O was hardly searched. A hop may only cross the void that it's in, and leaving that can take several times as much, so the lowest doesn't show how mobile it is. Its hops were aimed at places between the film's atoms. Most leave its own site vacant, though an O may move in. Those by way of a second vacancy, which may be far lower, weren't searched. A hop's barrier is r²SCAN's highest saddle over the start, with no zero-point energy or correction for images. Where it has several, those within 0.1 eV of that one were tested too, and some lower ones, as where its prefactor is large. Its rate adds the waiting time over any of them that lengthens the wait by a quarter or more in some method. An untested one may still be the slowest. A rate is along that one way, and counts no time in any minimum but the start. A hop's end may fall further. A single hop may be undone, so these aren't the activation energies of diffusion. A hop is a site's lowest of its sort in r²SCAN, even where the defect would sooner ionise. A site has no value where none of that sort was converged, and may have none where its search suggests a lower one, so those that have one needn't be typical. Nor has it one in a method in which the hop is shallow, with a filled level at its start or a counted saddle over the conduction edge or within 0.3 eV of it. Of a site's hops that end with the same sort of bonds among anions, only the lowest counts, and none does where a lower way was left unjoined. At 14 sites of seven such defects in two compositions, r²SCAN's search was repeated with about twice the starts and paths. Two, of F and Cl in an O's place, found lower starts and hadn't ended. Of the others' 14 lowest barriers, eight stayed within 0.05 eV, and six fell, by 3 to 23%, so a lower hop is often missed. Converged again in cells four times as large, in r²SCAN at the lower cutoff, 13 barriers moved by 0.06 eV (root mean square; 4% of their mean), and one of them by about 20%. Another, which moves 26 atoms, didn't converge there. At the same structures, 94 r²SCAN barriers, none of them O₂'s, differed in VASP by 0.05 eV (root mean square; 4% of their mean), and the oxide ion's by 9%. Against the RPA at the same structures, 131 barriers of F, Cl, N₂ and the oxide ion differed by 8% in r²SCAN, 4% in HSE06, 5% in DD-PBE0 and 14% in HISS (root mean squares, over their mean of 1.3 eV). These defects' prefactors weren't tested, and nor was the harmonic approximation. We know of no measured barrier or rate that is surely this defect's, so these values are unchecked."], "members": [{"member": "cell 1, site 158 (InGa2)", "note": "Its own metals are Ga2.", "r²SCAN": 1.39, "HSE06": 1.46, "DD-PBE0": 1.51, "HISS": 1.63, "HSE06, relaxed": 1.46}, {"member": "cell 1, site 95 (Ga3)", "r²SCAN": 2.31, "HSE06": 2.35, "DD-PBE0": 2.36, "HISS": 2.45, "HSE06, relaxed": 2.36}, {"member": "cell 2, site 112 (Ga3)", "r²SCAN": 1.76, "HSE06": 1.82, "DD-PBE0": 1.82, "HISS": 1.86, "HSE06, relaxed": 1.82}, {"member": "cell 2, site 164 (Ga3)", "note": "Its own metals are Ga.", "r²SCAN": 1.19, "DD-PBE0": 1.02, "HISS": 0.87, "HSE06, relaxed": 1.06}, {"member": "cell 3, site 129 (InGa3)", "note": "Its own metals are InGa2.", "r²SCAN": 2.12, "HSE06": 2.16, "DD-PBE0": 2.19, "HISS": 2.29, "HSE06, relaxed": 2.16}, {"member": "cell 3, site 134 (InGaZn)", "note": "Its own metals are GaZn.", "r²SCAN": 2.05, "HSE06": 2.04, "DD-PBE0": 2.03, "HISS": 2.08, "HSE06, relaxed": 1.96}, {"member": "cell 4, site 108 (Ga3)", "note": "Its own metals are Ga2Zn. It starts from a lower form than the first search's, into which it settled.", "r²SCAN": 0.86, "HSE06": 0.85, "DD-PBE0": 0.86, "HISS": 0.93, "HSE06, relaxed": 0.85}, {"member": "cell 4, site 112 (Ga2Zn)", "note": "Its own metals are GaZn.", "r²SCAN": 1.55, "HSE06": 1.57, "DD-PBE0": 1.59, "HISS": 1.61, "HSE06, relaxed": 1.56}, {"member": "cell 5, site 133 (Ga3Zn)", "note": "Its own metals are Ga2.", "r²SCAN": 2.13, "HSE06": 2.13, "DD-PBE0": 2.16, "HISS": 2.26, "HSE06, relaxed": 2.12}, {"member": "cell 5, site 85 (InGa2)", "note": "Its own metals are Ga2. It starts from a lower form than the first search's, into which it settled.", "r²SCAN": 1.76, "HSE06": 1.87, "DD-PBE0": 1.89, "HISS": 2.0, "HSE06, relaxed": 1.87}, {"member": "cell 6, site 131 (Ga3)", "note": "Its own metals are Ga2. Its defect led to a lower form of the cell.", "r²SCAN": 0.57, "HSE06": 0.41, "DD-PBE0": 0.37, "HISS": 0.3, "HSE06, relaxed": 0.42}, {"member": "cell 7, site 161 (InGaZn2)", "note": "Its own metals are InZn2.", "r²SCAN": 1.33, "HSE06": 1.34, "DD-PBE0": 1.34, "HISS": 1.4, "HSE06, relaxed": 1.34}, {"member": "cell 7, site 170 (Ga2Zn)", "note": "It starts from a lower form than the first search's, into which it settled.", "r²SCAN": 1.14, "HSE06": 1.21, "DD-PBE0": 1.24, "HISS": 1.42, "HSE06, relaxed": 1.22}, {"member": "cell 8, site 73 (InGa2)", "note": "Its own metals are InGa. It starts from a lower form than the first search's, into which it settled.", "r²SCAN": 1.31, "HSE06": 1.36, "DD-PBE0": 1.4, "HISS": 1.57, "HSE06, relaxed": 1.37}, {"member": "cell 8, site 91 (InGaZn)", "r²SCAN": 2.42, "HSE06": 2.43, "DD-PBE0": 2.44, "HISS": 2.48, "HSE06, relaxed": 2.43}]}]}